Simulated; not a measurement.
{"formula": "Cu12Sb4S13", "space_group": "I-43m", "property": "each d shell's own U and V, and the gap and moments with them", "method": {"name": "linear response for U and V in r²SCAN, starting from the crystal as relaxed in r²SCAN", "program": "dft", "settings": {"element": "Cu"}, "run_in": "r²SCAN+U+V", "as_run": ["Linear response in the DFT code, in r²SCAN, gives this crystal no U. Cu has a full d shell, with every orbital at least 96% filled, and a full shell barely responds to a shift of its levels, so that a U from it would mean nothing."], "in_general": "U, the repulsion within a d shell, and V, that with the ligands' p shells, come from their occupations' response to shifted levels, self-consistently in r²SCAN, on the ground state's structure and magnetic order. A U belongs to its functional and orbitals, here the 2+ ions'. Gaps missed measured ones by 0.4 eV on average in chlorides, bromides and chalcogenides, and 1 in oxides. MnF₂'s is over 3 eV too narrow. The DFT code calculates the states, their responses and each U and V. Our own scripts take means, gaps and orbitals' shares from its outputs, and the middle of any V that it gives only as a range.", "caveats": ["The ground state's runs didn't search the filling of the open d or f shell, so a state of lower energy, perhaps with a gap, may have been missed."]}, "values": {"mean_U_by_linear_response_in_r²SCAN_in_eV": null, "mean_V_to_the_ligands_by_linear_response_in_r²SCAN_in_eV": null, "band_gap_by_r²SCAN+U+V_in_eV": null, "band_gap_by_r²SCAN+U_with_its_own_U_and_no_V_in_eV": null, "largest_moment_of_an_atom_by_r²SCAN+U+V_in_μB": null}, "structure": {"cell": {"a": 10.306}, "sites": [["Cu", "12d", 0.25, 0.5, 0], ["Cu", "12e", 0.2222, 0, 0], ["Sb", "8c", 0.2286, 0.2286, 0.2286], ["S", "2a", 0, 0, 0], ["S", "24g", 0.1163, 0.1163, 0.635]], "relaxed_in": "r²SCAN", "starting_structure": "a measured one from the Crystallography Open Database"}, "notes_on_the_results": {"notes": ["Linear response in the DFT code, in r²SCAN, gives this crystal no U. Cu has a full d shell, with every orbital at least 96% filled, and a full shell barely responds to a shift of its levels, so that a U from it would mean nothing."]}, "run_times": {"this_calculation": ["r²SCAN+U+V ground-state search (29 atoms, 2×2×2 k-mesh, spin-polarised): 19 s on 60 vCPUs (AMD EPYC)."]}}